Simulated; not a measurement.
{"title": "On fluorinated bixbyite In₂O₃(111), with 3.4 F per nm², one In atom takes 1 dmae in exchange for the surface's halide", "sort": "ligand exchange", "process": "A model of a step in thermal atomic layer etching. Materials and reagents are varied systematically, so this pair needn't be a known or workable etch.", "surface": "fluorinated bixbyite In₂O₃(111), with 3.4 F per nm². The reacting atom is one of the top In atoms, chosen for its bonds to F. It starts with 3 O and 3 F as neighbours, of which no F is terminal.", "notation": "Each energy is that of its equation's right side less the left, so it's negative where energy is released. What isn't in square brackets is a gas. dmae is 2-dimethylaminoethoxide.", "series": [{"series": "On fluorides and fluorinated surfaces, a metal atom takes 1 dmae in exchange for the surface's halide", "what_changes": "the surface", "here": "fluorinated bixbyite In₂O₃(111), with 3.4 F per nm²"}, {"series": "On fluorinated bixbyite In₂O₃(111), with 3.4 F per nm², one In atom takes 1 of an anionic ligand in exchange for the surface's halide", "what_changes": "the ligand", "here": "dmae"}, {"series": "On fluorinated bixbyite In₂O₃(111), with 3.4 F per nm², one In atom takes one dmae after another", "what_changes": "their number", "here": 1}], "method": {"slab": "The slab was cut from the bulk crystal, with 3 trilayers, of which the lowest is held. Some of the top layer's O were each exchanged for two F, at places that were sought with the learned potential PET-MAD and ranked in r²SCAN+rVV10. Its back has the same ending, which is held too. For this record DFT relaxed all but the 43 held atoms of the slab's 126 (In₄₈O₆₆F₁₂), in a periodic cell of 14.32 by 14.32 Å at 120° (1.78 nm²) that is 27.5 Å high.", "dft": "Plane-wave PAW DFT in our DFT code, with a cutoff of 570 eV (around which the plane waves fade out), a 2×2 mesh of k-points shifted from Γ by 0.5 and 0.5 of a step, Gaussian smearing of 0.02 eV and a dipole correction. Each gas is one molecule in a box, at the same cutoff. Structures were converged on r²SCAN+rVV10's own forces, to 0.03 eV/Å unless a doubt says otherwise, by our optimiser, in which a learned potential only chooses the next point. Each energy is then a single point with a search for lower electronic states, magnetic ones included. The values in HSE06-D3(BJ), rev-vdW-DF2, RPBE and ωB97M-V are such single points on r²SCAN+rVV10's structures, and not those methods' own minima or saddles. RPBE has no dispersion term, so can put a state that dispersion binds, as it does a large adsorbed molecule, far too high.", "search": "Each changed surface was searched with the potential PET-MAD-S 1.6, learned from r²SCAN without spin, with D3(BJ) added, in 144 to 576 relaxations from random starts, short hot dynamics, ligands placed anew and hops of anions. Only forms in which every ligand is whole and bonded to the reacting atom, and no other metal atom has moved by over 1.6 Å, were counted. Those counts include a deeper search, from new starts and with more moves of anions, for the surface without its In atom and 3 F. The vacancy was also searched without the limit on moves, which gained 0.1 eV at most. Molecules' shapes and spins were searched with the learned potential OrbMol-v2. DFT relaxed the lowest one or few of each, and its own lowest is given. A lower form may exist."}, "known_errors": ["This sort missed our check against the temperatures at which chlorosilanes and TiCl₄ begin to etch fluoride powders, which tests only an order. Over 17 cases, the energy of an atom's whole removal from one flat face in r²SCAN+rVV10 put 28 of 38 like pairs (74%) in the measured order, where the mark was 75% and chance gives 50%. Those cases rest on seven slabs, and no other ligand or sort of surface was tested.", "A search with twice the effort and another seed led DFT to a form of one of the changed surfaces over 0.1 eV lower in 11 of 46 repeated cases (by up to 1.33 eV). Those repeats were made without any deeper search. On halides, slabs with 1.5 to 2.1 times the atoms changed 12 cases' energies by 0.076 eV on average (2.1% of their mean size), and by at most 0.22. VASP, on the same structures and where it found the same total moments, changed 26 cases' energies by 0.035 eV on average (1.3% of their mean size), and by at most 0.18. A finer k-mesh changed 24 cases' energies by 0.007 eV on average (0.2% of their mean size), and by at most 0.08.", "With two or more ligands on the atom, one search alone can miss a far lower form. ", "Molecules and crystals passed our check of the changes between like cases, against measured or tabulated enthalpies, which include the vibrations that these energies lack. r²SCAN+rVV10's mean errors, with their shares of the enthalpies' mean size, were 0.17 eV (5%) for 19 sublimations of halides, 0.10 eV (9%) for 13 gaseous dimers and adducts, 0.31 eV (33%) for 9 gas reactions that each exchange two to four F for Cl (half of it from InF₃ alone) and 0.33 eV (35%) for 4 reactions that form gaseous acetylacetonates. In the first two groups its values mostly lie above the enthalpies. On r²SCAN+rVV10's structures the four shares were 4, 8, 50 and 52% in HSE06-D3(BJ); 11, 10, 39 and 46% in rev-vdW-DF2; 43, 42, 41 and 53% in RPBE; 4, 5, 35 and 24% in ωB97M-V.", "Energies are electronic ones, extrapolated to no smearing, with no zero-point, thermal or entropy terms and no spin–orbit coupling. They hold for this slab and coverage, and the slab's size wasn't varied for this case.", "These are differences between minima. No barrier was calculated, nor any decomposition of the ligands, and each gas is the one written molecule, though some would condense or form larger ones."], "values": [{"quantity": "energy to take up the last ligand from its acid", "definition": "[the starting surface] + Hdmae → [the surface with 1 dmae on its In atom and 1 F fewer] + HF", "eV": {"r²SCAN+rVV10": -0.72, "HSE06-D3(BJ)": -0.74, "rev-vdW-DF2": -0.62, "RPBE": 0.44, "ωB97M-V": -0.79}, "agreement": "The 4 methods with dispersion agree on the sign, and span 0.17 eV, or 24% of r²SCAN+rVV10's value. RPBE, without dispersion, has the opposite sign to r²SCAN+rVV10."}, {"quantity": "energy for the atom to leave with its ligands", "definition": "[the surface with 1 dmae on its In atom and 1 F fewer] → [the surface without its In atom and 3 F] + InF₂(dmae)", "eV": {"r²SCAN+rVV10": 6.46, "HSE06-D3(BJ)": 6.05, "rev-vdW-DF2": 5.36, "RPBE": 2.94, "ωB97M-V": 6.58}, "agreement": "The 4 methods with dispersion agree on the sign, and span 1.22 eV, or 19% of r²SCAN+rVV10's value. RPBE, without dispersion, has the same sign as r²SCAN+rVV10."}, {"quantity": "energy for the atom to leave as its plain halide", "definition": "[the starting surface] → [the surface without its In atom and 3 F] + InF₃", "eV": {"r²SCAN+rVV10": 6.65, "HSE06-D3(BJ)": 6.17, "rev-vdW-DF2": 5.54, "RPBE": 3.88, "ωB97M-V": 6.68}, "agreement": "The 4 methods with dispersion agree on the sign, and span 1.14 eV, or 17% of r²SCAN+rVV10's value. RPBE, without dispersion, has the same sign as r²SCAN+rVV10."}, {"quantity": "energy of the whole removal from this site", "definition": "[the starting surface] + Hdmae → [the surface without its In atom and 3 F] + InF₂(dmae) + HF", "eV": {"r²SCAN+rVV10": 5.74, "HSE06-D3(BJ)": 5.31, "rev-vdW-DF2": 4.73, "RPBE": 3.38, "ωB97M-V": 5.79}, "agreement": "The 4 methods with dispersion agree on the sign, and span 1.06 eV, or 18% of r²SCAN+rVV10's value. RPBE, without dispersion, has the same sign as r²SCAN+rVV10."}], "states": {"about": "All of these are r²SCAN+rVV10's, unless a key names another method. An atom's number is its place in the cell, and a bonded neighbour is any atom within about 1.3 times the sum of the covalent radii. A slab's gap and edges are those of the whole thin slab at its k-points, surface states and underside included, so they aren't the material's own. Those points omit Γ, so they can overstate even the slab's gap, and serve only to compare states. Where a molecule has no bound empty level, its LUMO is a state of its box. The dipole is the whole cell's, and is positive where its positive end is on top. Numbers differ from state to state. Positions are those of the reacting atom, its ligands and their bonded neighbours, or of the atoms around a vacancy, with the vacuum along +z.", "each": [{"state": "the starting surface", "formula": "In₄₈O₆₆F₁₂", "bonded_neighbours_Å": {"In102": "O85 2.11, O86 2.11, O84 2.11, F122 2.22, F123 2.22, F121 2.22"}, "bonds_that_tie_it_to_the_surface_Å": {"In102": [2.11, 2.11, 2.11, 2.22, 2.22, 2.22]}, "bader_charges_e": {"In102": 2.03}, "gap_eV": {"r²SCAN+rVV10": 1.99, "HSE06-D3(BJ)": 2.96}, "band_edges_from_the_vacuum_eV": {"r²SCAN+rVV10": {"highest_filled": -7.25, "lowest_empty": -5.26}, "HSE06-D3(BJ)": {"highest_filled": -7.94, "lowest_empty": -4.98}}, "dipole_e_Å": 0.04, "positions_Å": "O84 15.99 0.97 12.30; O85 14.33 -1.93 12.30; O86 12.65 0.96 12.30; In102 14.32 0.00 13.16; F121 14.38 1.89 14.32; F122 12.66 -0.89 14.32; F123 15.92 -0.99 14.32"}, {"state": "the surface with 1 dmae on its In atom and 1 F fewer", "formula": "In₄₈C₄H₁₀NO₆₇F₁₁", "other_starts_relaxed_by_dft_lie_higher_by_eV": [0.0, 0.23, 0.32], "bonded_neighbours_Å": {"In102": "O84 2.10, O86 2.11, O85 2.12, O126 2.18, F121 2.27, F122 2.27"}, "bonds_that_tie_it_to_the_surface_Å": {"In102": [2.1, 2.11, 2.12, 2.27, 2.27]}, "ligands'_bonds_to_metal_atoms_Å": ["dmae: O126–In101 2.33, O126–In102 2.18, O126–In111 2.51, N129–In111 2.42"], "rise_from_its_starting_place_Å": -0.08, "bader_charges_e": {"In102": 1.99, "O126": -1.21, "N129": -1.05, "sum over the ligands": -0.52}, "gap_eV": {"r²SCAN+rVV10": 2.0, "HSE06-D3(BJ)": 2.97}, "band_edges_from_the_vacuum_eV": {"r²SCAN+rVV10": {"highest_filled": -6.42, "lowest_empty": -4.42}, "HSE06-D3(BJ)": {"highest_filled": -7.11, "lowest_empty": -4.14}}, "dipole_e_Å": 0.85, "positions_Å": "O84 15.99 0.98 12.27; O85 14.39 -1.95 12.23; O86 12.62 0.96 12.33; In101 12.54 -2.98 13.12; In102 14.33 -0.01 13.08; In111 10.80 0.16 13.67; F121 14.41 1.87 14.34; F122 15.99 -0.99 14.29; O126 12.90 -1.04 14.37; C127 13.20 -1.02 15.76; C128 12.38 0.08 16.41; N129 10.96 -0.07 16.07; C130 10.47 -1.38 16.57; C131 10.19 1.01 16.72; H132 14.26 -0.82 15.92; H133 12.98 -2.00 16.20; H134 12.72 1.05 16.05; H135 12.52 0.05 17.50; H136 10.82 -1.54 17.60; H137 10.83 -2.19 15.94; H138 9.39 -1.38 16.54; H139 10.27 0.92 17.81; H140 10.59 1.97 16.40; H141 9.15 0.93 16.42"}, {"state": "Hdmae", "formula": "C₄H₁₁NO", "bonded_neighbours_Å": {"H1": "O2 0.97"}, "bader_charges_e": {"H1": 0.57, "O2": -1.14, "N5": -1.05}}, {"state": "HF", "formula": "HF", "bonded_neighbours_Å": {"H1": "F2 0.92"}, "bader_charges_e": {"H1": 0.72, "F2": -0.72}}, {"state": "the surface without its In atom and 3 F", "formula": "In₄₇O₆₆F₉", "other_starts_relaxed_by_dft_lie_higher_by_eV": [0.38, 0.4, 0.47], "bonded_neighbours_Å": {"O86": "In110 2.06, In61 2.08, In100 2.13", "O85": "In109 2.06, In59 2.08, In101 2.13", "O84": "In108 2.06, In60 2.08, In99 2.13", "F120": "In110 2.12, In101 2.21", "F121": "In109 2.12, In99 2.21", "In110": "O86 2.06, O92 2.15, O89 2.15, O117 2.16, F120 2.12", "In109": "O85 2.06, O91 2.15, O88 2.15, O119 2.16, F121 2.12", "In108": "O84 2.06, O90 2.15, O87 2.15, O118 2.16, F122 2.12"}, "gap_eV": {"r²SCAN+rVV10": 1.71, "HSE06-D3(BJ)": 2.71}, "dipole_e_Å": 0.43, "positions_Å": "O84 16.06 0.93 12.23; O85 14.26 -1.97 12.23; O86 12.65 1.04 12.23; In108 16.14 2.71 13.27; In109 15.75 -2.93 13.27; In110 11.07 0.22 13.27; F120 12.13 -1.15 14.48; F121 16.41 -1.32 14.48"}, {"state": "InF₂(dmae)", "formula": "InC₄H₁₀NOF₂", "bonded_neighbours_Å": {"In1": "F2 1.96, F3 1.96, O4 2.02, N7 2.28"}, "bader_charges_e": {"In1": 1.95, "F2": -0.73, "F3": -0.74, "O4": -1.15, "N7": -1.1}, "homo_lumo_gap_eV": {"r²SCAN+rVV10": 4.29, "HSE06-D3(BJ)": 5.43}, "positions_Å": "In1 7.64 7.25 9.11; F2 7.94 6.48 10.89; F3 6.05 8.37 9.01; O4 8.43 6.35 7.48; C5 9.40 7.17 6.89; C6 10.22 7.94 7.92; N7 9.35 8.73 8.82; C8 10.04 9.06 10.08; C9 8.85 9.95 8.17; H10 8.95 7.87 6.16; H11 10.10 6.54 6.32; H12 10.95 8.61 7.43; H13 10.76 7.23 8.54; H14 9.36 9.62 10.72; H15 10.32 8.14 10.60; H16 10.93 9.66 9.89; H17 8.13 10.44 8.83; H18 9.68 10.63 7.96; H19 8.34 9.70 7.24"}, {"state": "InF₃", "formula": "InF₃", "bonded_neighbours_Å": {"In1": "F4 1.92, F3 1.92, F2 1.92"}, "bader_charges_e": {"In1": 2.05, "F4": -0.68}}]}, "run_times": ["r²SCAN+rVV10 relaxation in our DFT code, with the learned potential PET-MAD choosing the steps, 13 runs (122 to 141 atoms): 87 to 243 s each on 16 vCPUs (AMD EPYC, Intel Xeon).", "r²SCAN+rVV10 single point in our DFT code, with a search for lower electronic states, 13 runs (122 to 141 atoms): 194 to 331 s each on 16 vCPUs (AMD EPYC).", "search for low forms with the learned potential PET-MAD and D3(BJ), 5 runs (122 to 141 atoms): 1,257 to 3,901 s each on 16 vCPUs (AMD EPYC, Intel Xeon).", "search for low forms with the learned potential PET-MAD and D3(BJ) (126 atoms): 1,986 s on 32 vCPUs (AMD EPYC).", "rev-vdW-DF2 single point in our DFT code, with a search for lower electronic states, 4 runs (122 to 141 atoms): 163 to 205 s each on 16 vCPUs (AMD EPYC).", "RPBE single point in our DFT code, with a search for lower electronic states, 4 runs (122 to 141 atoms): 143 to 189 s each on 16 vCPUs (AMD EPYC).", "HSE06-D3(BJ) single point in our DFT code, with a search for lower electronic states, 2 runs (122 to 126 atoms): 30 to 31 s each on one H200.", "ωB97M-V single point in our DFT code, with a search for lower electronic states, 2 runs (122 to 126 atoms): 99 to 112 s each on one H200.", "HSE06-D3(BJ) single point in our DFT code, with a search for lower electronic states, 2 runs (122 to 141 atoms): 34 to 39 s each on one H100.", "ωB97M-V single point in our DFT code, with a search for lower electronic states, 2 runs (122 to 141 atoms): 114 to 121 s each on one H100.", "search for a molecule's low forms with the learned potential OrbMol-v2, 4 runs (2 to 19 atoms): 16 to 55 s each on 8 vCPUs (AMD EPYC).", "r²SCAN+rVV10 relaxation of a molecule in our DFT code, with the learned potential OrbMol-v2 choosing the steps, 4 runs (2 to 19 atoms): 12 to 34 s each on 16 vCPUs (AMD EPYC).", "r²SCAN+rVV10 single point of a molecule in our DFT code, with a search for lower electronic states, 3 runs (2 to 17 atoms): 32 to 51 s each on 8 vCPUs (AMD EPYC).", "rev-vdW-DF2 single point of a molecule in our DFT code, with a search for lower electronic states, 3 runs (2 to 17 atoms): 18 to 31 s each on 8 vCPUs (AMD EPYC).", "RPBE single point of a molecule in our DFT code, with a search for lower electronic states, 3 runs (2 to 17 atoms): 9 to 18 s each on 8 vCPUs (AMD EPYC).", "HSE06-D3(BJ) single point of a molecule in our DFT code, with a search for lower electronic states (17 atoms): 17 s on one H200.", "ωB97M-V single point of a molecule in our DFT code, with a search for lower electronic states (17 atoms): 19 s on one H200.", "HSE06-D3(BJ) single point of a molecule in our DFT code, with a search for lower electronic states, 2 runs (2 to 4 atoms): 19 to 23 s each on 8 vCPUs (AMD EPYC).", "ωB97M-V single point of a molecule in our DFT code, with a search for lower electronic states, 2 runs (2 to 4 atoms): 58 to 66 s each on 8 vCPUs (AMD EPYC).", "r²SCAN+rVV10 single point of a molecule in our DFT code, with a search for lower electronic states (19 atoms): 57 s on 16 vCPUs (AMD EPYC).", "rev-vdW-DF2 single point of a molecule in our DFT code, with a search for lower electronic states (19 atoms): 35 s on 16 vCPUs (AMD EPYC).", "RPBE single point of a molecule in our DFT code, with a search for lower electronic states (19 atoms): 19 s on 16 vCPUs (Intel Xeon).", "HSE06-D3(BJ) single point of a molecule in our DFT code, with a search for lower electronic states (19 atoms): 57 s on 16 vCPUs (AMD EPYC).", "ωB97M-V single point of a molecule in our DFT code, with a search for lower electronic states (19 atoms): 240 s on 16 vCPUs (Intel Xeon)."]}